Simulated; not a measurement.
{"formula": "SnGeSb2", "space_group": "R-3m", "property": "Mössbauer parameters", "of": {"nucleus": "121Sb"}, "method": {"name": "r²SCAN+rVV10", "program": "dft", "known_error": "In our tests its isomer shifts missed 16 measured ones by 0.5 mm/s on average, and its quadrupole couplings missed 83 measured ones of various elements, three of them Sb's, by 10% in the median."}, "notes": ["The parameters are for atoms at rest. Velocities are for the γ ray of 37.13 keV. The coupling is eQVzz, for the ground level's tabulated quadrupole moment Q of −543 mb (Stone, IAEA, INDC(NDS)-0833, 2021).", "The isomer shift is against InSb, from the density at the nucleus by a straight line that is fitted to the measured shifts of 16 sites. In our tests that line put InSb itself at +0.47 mm/s, and not at zero. How well it ranks similar crystals hasn't been tested.", "Spin–orbit coupling is left out, which can move the gradients at and beside Sn and Sb. In our tests it moved some heavy elements' by next to nothing, and Bi's in Bi₂Se₃ by over half."], "caution": "Some of these results are doubtful; see the notes after them.", "values": {"sites": {"Sb": {"isomer_shift_mm_per_s": -1.6, "quadrupole_coupling_mm_per_s": -0.21, "Vzz_1e21_V_per_m2": 0.47, "asymmetry": 0, "Vzz_axis": "along c"}}}, "structure": {"cell": {"a": 4.185, "c": 20.606}, "sites": [["Sn", "3a", 0, 0, 0], ["Ge", "3b", 0, 0, 0.5], ["Sb", "6c", 0, 0, 0.2444]], "relaxed_in": "r²SCAN+rVV10", "starting_structure": "a calculated one from the Alexandria database"}, "ground_state": {"method": "r²SCAN+rVV10", "program": "dft", "energy_above_hull_meV_per_atom": 107, "magnetic_order": "none"}, "notes_on_the_results": {"notes": ["At Sb, a coarser mesh of k-points changes the quadrupole coupling by 0.03 mm/s.", "By Löwdin's projections, Sb's valence shell holds 1.66 s and 3.20 p electrons, of which the p orbital along the axis of Vzz holds 1.07 electrons, and the two across it 1.07 each on average. These counts move charge from anions to cations, so they compare only between sites with like neighbours, and to about 0.03 electron. In our tests an imbalance of under 0.2 electron followed the gradient poorly. In a few test crystals an s electron was worth about −19 mm/s of shift, and a p electron +1."]}, "run_times": {"this_property": ["r²SCAN+rVV10 single point with electric field gradients, 2 runs (4 atoms): 6 s (4,000 k-points) and 10 s (10,976 k-points) on 16 vCPUs (AMD EPYC).", "r²SCAN+rVV10 single point (4 atoms, 2,048 k-points): 34 s on 4 vCPUs (Intel Xeon).", "Together these used 6.5 vCPU-minutes."]}}